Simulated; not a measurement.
{"formula": "CaPdAuGa2", "space_group": "I-4m2", "property": "relaxed structure and formation energy", "method": {"name": "r²SCAN", "program": "dft", "known_error": "On alloys and other crystals with few anions or none in our tests, it missed measured formation enthalpies by 0.05 eV per atom and volumes by 1.5% on average. Its competing phases and elements may have used any of our builds. Put on one zero, their energies agreed within 0.13 meV per atom in nine of ten, but about one magnetic run in fifty ended in another state."}, "notes": ["A learned potential took the relaxation's first steps, and DFT finished it. No distortion of lower symmetry was looked for, except any that an order of spins or orbitals brings, so the crystal may be unstable against one.", "The values with spin–orbit coupling rest on a further run, with no atom moved. All the others leave it out.", "The hull is built from a list of measured and predicted phases of these elements, in the same method. Most of those were relaxed by a learned potential and then loosely by DFT, which in a few left the potential's cell as it was.", "In our tests the cohesive energies of 22 transition metals missed by 0.4 eV per atom on average, and a compound carries its elements' errors in proportion.", "The states at the Fermi level are averaged over about 0.1 eV.", "The formation energy is relative to fcc Ca, fcc Pd (ferromagnetic in r²SCAN, unlike the real metal; the moments lower that metal by about 10 meV per Pd atom), fcc Au and α-Ga.", "Our list of phases has no other structure of this formula, so none was compared."], "values": {"formation_energy_eV_per_atom": -0.66, "energy_above_hull_meV_per_atom": 68, "cohesive_energy_eV_per_atom": 3.72, "band_gap_eV": 0.0, "states_at_fermi_level_per_eV_per_atom": 0.4, "unenhanced_sommerfeld_coefficient_mJ_per_K2_per_mol_of_atoms": 0.94, "density_g_per_cm3": 8.17, "volume_Å3_per_atom": 19.64, "magnetic_order": "none", "formation_energy_with_spin_orbit_eV_per_atom": -0.668, "band_gap_with_spin_orbit_eV": 0.0, "states_at_fermi_level_with_spin_orbit_per_eV_per_atom": 0.4, "dimensions_of_bonding": 3, "is_polar": false, "nearest_neighbours_Å": {"Ga–Ga": 2.52, "Au–Ga": 2.54, "Pd–Ga": 2.54, "Ca–Pd": 3.34}, "neighbours": {"Ca": "4 Pd at 3.34 Å, 4 Au at 3.34 Å and 8 Ga at 3.37 Å", "Pd": "4 Ga at 2.54 Å, 4 Au at 3.13 Å and 4 Ca at 3.34 Å [distorted cuboctahedron]", "Au": "4 Ga at 2.54 Å, 4 Pd at 3.13 Å and 4 Ca at 3.34 Å [distorted cuboctahedron]", "Ga": "1 Ga at 2.52 Å, 2 Pd at 2.54 Å, 2 Au at 2.54 Å and 4 Ca at 3.37 Å"}, "lowest_mixture_of_other_formulas": [{"formula": "CaAuGa", "space_group": "Imm2", "share_of_atoms": 0.6, "formation_energy_eV_per_atom": -0.776, "structure_is_by_analogy": true}, {"formula": "PdGa", "space_group": "P2_13", "share_of_atoms": 0.4, "formation_energy_eV_per_atom": -0.656, "structure_is_from": "the Materials Project"}], "energy_above_that_mixture_meV_per_atom": 68}, "structure": {"cell": {"a": 4.426, "c": 10.028}, "sites": [["Ca", "2a", 0, 0, 0], ["Pd", "2c", 0, 0.5, 0.25], ["Au", "2d", 0, 0.5, 0.75], ["Ga", "4e", 0, 0, 0.3745]], "relaxed_in": "r²SCAN", "before_relaxation": {"source": "a calculated one from the Alexandria database", "space_group": "I-4m2", "cell": {"a": 4.502, "c": 10.017}, "sites": [["Ca", "2a", 0, 0, 0], ["Pd", "2c", 0, 0.5, 0.25], ["Au", "2d", 0, 0.5, 0.75], ["Ga", "4e", 0, 0, 0.3739]]}}, "notes_on_the_results": {"notes": ["The CaAuGa in the mixture lies 7 meV per atom below a measured form, which is in space group Pnma (COD 1510615).", "No lower state came from starting with parallel spins."]}, "run_times": {"relaxation_and_ground_state": ["The learned potential PET-MAD, first guess at the structure, which DFT may not use (5 atoms): 11 s on 4 vCPUs (Intel Xeon).", "r²SCAN single point, 5 runs (5 atoms): from 6 s (400 k-points, light settings) to 14 s (400 k-points, spin-polarised, light settings) on 4 vCPUs (Intel Xeon), summing to 50 s.", "r²SCAN relaxation, 2 runs (5 atoms): 15 s (400 k-points, 6 steps) and 18 s (864 k-points, 5 steps) on 4 vCPUs (Intel Xeon).", "r²SCAN single point with band energies (5 atoms, 512 k-points, bands at 199 k-points): 18 s on 4 vCPUs (Intel Xeon).", "r²SCAN single point with density of states (5 atoms, 243 k-points, 1,944-point k-mesh for the density of states): 16 s on 4 vCPUs (Intel Xeon).", "r²SCAN+SOC single point with density of states (5 atoms, 243 k-points, 1,944-point k-mesh for the density of states): 19 s on 16 vCPUs (Intel Xeon).", "Together these used 14 vCPU-minutes."]}}